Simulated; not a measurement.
{"formula": "NbS3", "space_group": "P-1", "property": "point defect", "of": {"defect": "Se on S's site", "site": ["S", "2i", 0.3779, 0.3764, 0.1857]}, "method": {"name": "HSE06 supercell at one k-point, with the atoms held where r²SCAN+rVV10 left them after a search in PBEsol, and corrected for its size", "program": "VASP 6.6.1, with our DFT code for the band gap and the permittivities, and pydefect 0.10.1 for the correction", "known_error": "This sort of defect wasn't checked systematically, but donors' levels deeper than 0.1 eV were 0.3 eV from measured ones on average, and anion vacancies' 0.5 eV."}, "notes": ["An electron that might trap itself beside it wasn't sought. Only the nearest neighbours are listed, so longer bonds may be left out."], "caution": "Some of these results are doubtful; see the notes after them.", "values": {"host_band_gap_eV": 1.09, "stable_charges": [0], "further_charges_may_be_stable": true, "transition_levels": []}, "structure": {"cell": {"a": 4.995, "b": 6.755, "c": 9.184, "alpha": 90.07, "beta": 97.19, "gamma": 90.02}, "sites": [["Nb", "2i", 0.2137, 0.0973, 0.3447], ["Nb", "2i", 0.2166, 0.6492, 0.3537], ["S", "2i", 0.0244, 0.6229, 0.8127], ["S", "2i", 0.0352, 0.133, 0.837], ["S", "2i", 0.26, 0.3661, 0.544], ["S", "2i", 0.2651, 0.8856, 0.5633], ["S", "2i", 0.3661, 0.8678, 0.1564], ["S", "2i", 0.3779, 0.3764, 0.1857]], "relaxed_in": "r²SCAN+rVV10", "starting_structure": "a calculated one from the Materials Project"}, "ground_state": {"method": "r²SCAN+rVV10", "program": "our DFT code", "energy_above_hull_meV_per_atom": 21, "magnetic_order": "none"}, "notes_on_the_results": {"notes": ["Charges from +2 to −2 were calculated, in a supercell of 64 atoms whose images lie 11.4 Å apart. There, at one mean-value k-point, away from Γ, VASP relaxed 17 defect structures with PBEsol, and then, with r²SCAN+rVV10, the best at each charge that the defect held. A relaxation stops, often at its first step in the second functional, once it is predicted to gain under 4 meV more in the first or 8 meV in the second, and that gain is counted. One that runs out of steps may have up to 50 meV left. The size correction (after Kumagai and Oba) uses a static permittivity of 6.5 to 13.2 by axis. Of three sites it is on the one that is lowest at a charge of 0, by 0.05 and 0.26 eV in PBEsol. Its other charges were started only there, and on another site its levels may differ. Of the six sites that S has, only three were calculated.", "VASP then ran HSE06 on five of the defect's structures and on the perfect cell, with the atoms held. Those are the states that were stable in r²SCAN or might become so, and the hybrid hasn't tested any other charge. The valence-band top is the perfect cell's highest level, moved by r²SCAN's step from its k-point to the true top, and the gap of 1.1 eV is HSE06's by our DFT code.", "A charge of +1 or +2 isn't counted, since its last carriers may belong to the host, and stay near the defect only in so small a cell. But it may be a real state of the defect.", "As the Fermi level rises through the gap, the defect's charge seems to go from +2 to +1, then 0. (+2/+1) isn't settled, and came out 0.08 eV above the valence-band top and 1.01 eV below the conduction-band bottom. (+1/0) isn't settled, and came out 0.14 eV above the valence-band top and 0.95 eV below the conduction-band bottom. No negative state was found to be stable in the gap (though the crossing (0/−2) lies only 0.32 eV inside the conduction band).", "Counting from the valence-band top, the study from r²SCAN+rVV10's energies, in the same gap, has (+2/0) at 0.25 eV. Not all of that study's levels are settled.", "At a charge of 0, it has 1 S at 2.16 Å, where S had 1 S at 2.01 Å. At a charge of +1, with one unpaired electron and 86% of the atoms' spin on four Nb, it has 1 S at 2.17 Å, where S had 1 S at 2.01 Å, and lies 0.3 Å off the site. At a charge of +2, it has 1 S at 2.17 Å, where S had 1 S at 2.01 Å, and lies 0.3 Å off the site.", "That near the valence-band top, and at so high a charge, (+2/+1) may not lie in the gap at all, given the error of the correction for the cell's size.", "The remaining notes are on the crystal's structure and ground state.", "The crystal lies 21 meV per atom above another structure of this formula, one from the Materials Project in space group P2_1/m.", "In r²SCAN+rVV10, a gap as narrow as this crystal's is often half the real one, or less."]}, "run_times": {"this_property": ["Our DFT code, r²SCAN single point, 2 runs (16 atoms): 10 s (36 k-points) and 17 s (128 k-points) on 4 vCPUs.", "Our DFT code, r²SCAN single point with band energies, 2 runs (16 atoms, 84 k-points): 8 s (bands at 76 k-points) and 23 s (bands at 230 k-points) on 16 vCPUs.", "Our DFT code, r²SCAN single point with band energies, 3 runs (16 atoms): from 12 s (84 k-points, bands at 30 k-points) to 19 s (84 k-points, bands at 15 k-points) on 4 vCPUs, summing to 49 s.", "Our DFT code, HSE06 single point with band energies (16 atoms, 64 k-points, bands at 5 k-points): 87 s on 32 vCPUs (AMD EPYC).", "Our DFT code, r²SCAN DFPT Γ-point phonons, permittivity and Born charges with their ground state (16 atoms, 128 k-points, further k-points of its own for the field's response): 3.3 min on 16 vCPUs (AMD EPYC).", "pydefect, finite-size charge corrections, 20 runs: 2 to 3 s each on 4 vCPUs, summing to 42 s.", "Its runs, timed or not, include those on the perfect crystal, and the semilocal search for the defect's structures."]}}